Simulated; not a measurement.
{"material": "amorphous P₀.₈Y₀.₂O₂.₃ on 3C-SiC", "family": "amorphous insulators on silicon, germanium and other cubic channels", "design": {"channel": "3C-SiC", "host": "P", "guest": "Y", "share": 0.2, "nitrogen": 0}, "what": "one cell of amorphous P₀.₈Y₀.₂O₂.₃", "formula": "Y7O78P27", "method": "Quenched from the melt with the learned potential PET-MAD, which also gave the vibrations, and relaxed with its cell in r²SCAN (our DFT code). The gap with vibrations is from one snapshot, so its difference from the gap at rest is noisy. A gap is at Γ. It passes over one filled level for every 20 anions, and up to as many empty ones that are spread over fewer than ten atoms. The optical permittivity is from r²SCAN in VASP.", "check_against_measurements": {"summary": "This method failed its check, against internal photoemission from one group on 12 channels and photoemission from seven groups on silicon. Between channels, a change in the insulator's conduction edge over the channel's valence edge was 0.68 eV off (root mean square), where 0.5 was allowed and predicting no change gives 0.70. A change of insulator was 0.69 eV off for electrons, against 0.64, and 0.87 for holes, against 0.92. Without silica, both were about twice as far off as predicting no change. Against internal photoemission, the conduction edges of insulators other than silica lay 0.5 eV too low on silicon, on average, and 0.5 eV too high on germanium. Barriers for holes were 0.7 eV too high on average, and Al₂O₃'s and HfO₂'s on silicon 0.9 to 2.3 eV too high. Nine of the alloy channels weren't compared, SiGe among them. The channel's gap, which the barrier for electrons subtracts, is unchecked, as are the density, the permittivity and the bonds.", "properties": {}}, "caveats": ["By our own rule, a cell is partly crystallised if its cations' strongest Bragg peak is over half a perfect crystal's. Glassy ones have 0.15 to 0.4 of it, and some lie between.", "The hybrid's gaps of these glasses can miss those of real films by about 2 eV either way. Silica's is 9.9 eV against a measured 8.9 (Afanas'ev and Stesmans, 2000)."], "quench_ps": 13.8, "partly_crystallised": false, "density_g_cm3": 2.343, "optical_permittivity_zz": 2.137, "gap_ev": {"r2scan": 5.413, "hse06": 6.536, "dielectric_dependent_pbe0": 9.639, "dielectric_dependent_pbe0_with_vibrations": 9.567}, "cations": {"P": {"anions_around": 4.0, "median_bond_angstrom": 1.566}, "Y": {"anions_around": 6.429, "median_bond_angstrom": 2.278}}, "largest_force_left_ev_angstrom": 0.053, "structure_from_learned_potential": {"lattice_angstrom": [[12.554, 0.0, 0.0], [0.0, 12.554, 0.0], [0.0, 0.0, 12.554]], "sites_fractional": [["O", 0.3749, 0.4741, 0.8429], ["P", 0.2821, 0.013, 0.6686], ["O", 0.6866, 0.068, 0.2466], ["P", 0.6471, 0.2944, 0.9982], ["O", 0.1647, 0.0682, 0.6914], ["O", 0.8814, 0.8564, 0.9022], ["O", 0.2481, 0.3601, 0.3639], ["Y", 0.6631, 0.5591, 0.9504], ["O", 0.0171, 0.1678, 0.3703], ["O", 0.8564, 0.7969, 0.5604], ["P", 0.5188, 0.749, 0.7899], ["O", 0.224, 0.2172, 0.1386], ["O", 0.809, 0.9455, 0.0722], ["O", 0.3118, 0.6311, 0.9561], ["O", 0.441, 0.8864, 0.1626], ["O", 0.9473, 0.0269, 0.2445], ["O", 0.0499, 0.1319, 0.081], ["O", 0.0619, 0.3328, 0.2597], ["O", 0.3554, 0.4002, 0.5348], ["Y", 0.9957, 0.4742, 0.5275], ["O", 0.6879, 0.0131, 0.7133], ["O", 0.5647, 0.2275, 0.234], ["O", 0.5411, 0.882, 0.5417], ["Y", 0.3123, 0.0072, 0.9385], ["O", 0.1645, 0.4219, 0.5421], ["Y", 0.282, 0.4267, 0.6941], ["O", 0.8727, 0.7449, 0.3622], ["O", 0.8822, 0.2398, 0.2372], ["O", 0.7116, 0.8505, 0.4342], ["O", 0.578, 0.5274, 0.4882], ["O", 0.809, 0.6703, 0.8732], ["P", 0.2618, 0.4248, 0.4623], ["O", 0.9396, 0.7637, 0.7408], ["P", 0.5072, 0.1188, 0.9823], ["O", 0.0691, 0.563, 0.4], ["O", 0.6594, 0.5962, 0.3107], ["P", 0.7985, 0.3778, 0.4093], ["P", 0.5192, 0.3348, 0.1927], ["O", 0.1986, 0.2728, 0.7116], ["P", 0.2228, 0.1651, 0.7522], ["P", 0.9649, 0.748, 0.6124], ["O", 0.9664, 0.4079, 0.6973], ["O", 0.5823, 0.2093, 0.9298], ["O", 0.4402, 0.7655, 0.8852], ["O", 0.5988, 0.6661, 0.8144], ["O", 0.2187, 0.0256, 0.0754], ["P", 0.3808, 0.5151, 0.9559], ["O", 0.9679, 0.4645, 0.8982], ["O", 0.5522, 0.3433, 0.0723], ["P", 0.6772, 0.921, 0.7796], ["P", 0.0392, 0.052, 0.315], ["O", 0.6761, 0.3872, 0.9274], ["O", 0.2863, 0.7772, 0.5858], ["O", 0.3368, 0.1263, 0.7008], ["P", 0.975, 0.2686, 0.3052], ["P", 0.8023, 0.7639, 0.4509], ["O", 0.9187, 0.2965, 0.0112], ["P", 0.4402, 0.9317, 0.2701], ["P", 0.5826, 0.1033, 0.211], ["O", 0.222, 0.1428, 0.8689], ["P", 0.1746, 0.5989, 0.351], ["O", 0.9237, 0.34, 0.401], ["O", 0.1924, 0.5553, 0.2407], ["O", 0.5923, 0.4207, 0.251], ["O", 0.2679, 0.5484, 0.4268], ["O", 0.8164, 0.4662, 0.4895], ["O", 0.4514, 0.7283, 0.6897], ["O", 0.0952, 0.3978, 0.0453], ["O", 0.058, 0.8123, 0.5828], ["O", 0.3085, 0.9388, 0.7587], ["P", 0.0094, 0.3609, 0.973], ["P", 0.8453, 0.7697, 0.8205], ["O", 0.549, 0.8926, 0.3343], ["O", 0.6981, 0.9291, 0.9036], ["O", 0.5737, 0.0868, 0.086], ["O", 0.7324, 0.6623, 0.4872], ["O", 0.0577, 0.3139, 0.8606], ["P", 0.0331, 0.4222, 0.795], ["O", 0.0716, 0.9761, 0.4015], ["P", 0.1598, 0.1171, 0.1286], ["P", 0.6272, 0.6158, 0.4346], ["O", 0.5576, 0.7194, 0.421], ["P", 0.3255, 0.7029, 0.6662], ["O", 0.2651, 0.8273, 0.9545], ["P", 0.5835, 0.8439, 0.4416], ["O", 0.565, 0.8627, 0.7728], ["O", 0.4982, 0.024, 0.9106], ["O", 0.4078, 0.3555, 0.214], ["O", 0.2735, 0.7245, 0.782], ["P", 0.8148, 0.9563, 0.9554], ["O", 0.9625, 0.6307, 0.5988], ["O", 0.7198, 0.2965, 0.413], ["Y", 0.8785, 0.1298, 0.1028], ["O", 0.1902, 0.7186, 0.3625], ["O", 0.3197, 0.5882, 0.646], ["O", 0.7878, 0.4443, 0.2897], ["O", 0.7259, 0.2413, 0.0662], ["O", 0.7051, 0.5344, 0.1275], ["O", 0.496, 0.5517, 0.981], ["O", 0.4779, 0.0577, 0.262], ["P", 0.3154, 0.7381, 0.8988], ["O", 0.3488, 0.9232, 0.3452], ["O", 0.401, 0.1611, 0.012], ["P", 0.6902, 0.4973, 0.2395], ["O", 0.8564, 0.0596, 0.9169], ["O", 0.1448, 0.0734, 0.2497], ["O", 0.1334, 0.4852, 0.7756], ["Y", 0.219, 0.3872, 0.183], ["O", 0.7545, 0.8225, 0.7501], ["O", 0.2899, 0.9844, 0.5551], ["Y", 0.2036, 0.8665, 0.448], ["O", 0.3269, 0.4544, 0.0408]]}, "structure_after_r2scan": {"lattice_angstrom": [[12.473, -0.261, 0.021], [-0.261, 12.831, 0.383], [0.021, 0.383, 12.002]], "sites_fractional": [["O", 0.3733, 0.4731, 0.8626], ["P", 0.2786, 0.0099, 0.6751], ["O", 0.7122, 0.0714, 0.241], ["P", 0.6436, 0.3053, 0.9875], ["O", 0.1674, 0.0657, 0.7105], ["O", 0.884, 0.8771, 0.8855], ["O", 0.2547, 0.369, 0.3766], ["Y", 0.6721, 0.5677, 0.94], ["O", 0.0044, 0.1582, 0.3961], ["O", 0.8549, 0.7961, 0.5299], ["P", 0.5173, 0.7647, 0.7878], ["O", 0.2123, 0.2262, 0.121], ["O", 0.8076, 0.934, 0.0729], ["O", 0.319, 0.6288, 0.9687], ["O", 0.4231, 0.9189, 0.1245], ["O", 0.9394, 0.0291, 0.2577], ["O", 0.0404, 0.1253, 0.0757], ["O", 0.064, 0.3218, 0.2794], ["O", 0.3531, 0.4136, 0.5537], ["Y", 0.9922, 0.482, 0.5327], ["O", 0.6892, 0.0306, 0.695], ["O", 0.581, 0.2153, 0.2294], ["O", 0.5393, 0.8719, 0.4984], ["Y", 0.3216, 0.9912, 0.9689], ["O", 0.1591, 0.4257, 0.552], ["Y", 0.2758, 0.429, 0.715], ["O", 0.8691, 0.7258, 0.3337], ["O", 0.8775, 0.2351, 0.2527], ["O", 0.7073, 0.8293, 0.3895], ["O", 0.5762, 0.5134, 0.5005], ["O", 0.8091, 0.6908, 0.8667], ["P", 0.2611, 0.4343, 0.4748], ["O", 0.9365, 0.7857, 0.721], ["P", 0.5141, 0.1213, 0.9803], ["O", 0.0701, 0.5722, 0.3986], ["O", 0.658, 0.5771, 0.3074], ["P", 0.7953, 0.3689, 0.4246], ["P", 0.5204, 0.3166, 0.195], ["O", 0.2109, 0.2665, 0.7235], ["P", 0.2396, 0.1593, 0.7605], ["P", 0.9577, 0.7471, 0.5959], ["O", 0.9548, 0.4079, 0.7057], ["O", 0.5779, 0.2209, 0.9195], ["O", 0.4395, 0.7756, 0.889], ["O", 0.5996, 0.6878, 0.8134], ["O", 0.2112, 0.0303, 0.0911], ["P", 0.3904, 0.5204, 0.9731], ["O", 0.9621, 0.4678, 0.9084], ["O", 0.5485, 0.3422, 0.0686], ["P", 0.6774, 0.9363, 0.7653], ["P", 0.0319, 0.0552, 0.33], ["O", 0.6689, 0.4011, 0.9119], ["O", 0.2788, 0.7711, 0.5801], ["O", 0.3413, 0.1222, 0.6888], ["P", 0.9695, 0.2613, 0.3255], ["P", 0.7994, 0.7508, 0.4235], ["O", 0.926, 0.3005, 0.0376], ["P", 0.4403, 0.9304, 0.2452], ["P", 0.6053, 0.099, 0.204], ["O", 0.2564, 0.1354, 0.8818], ["P", 0.1793, 0.604, 0.3448], ["O", 0.9195, 0.3315, 0.4201], ["O", 0.1964, 0.5546, 0.2363], ["O", 0.5888, 0.405, 0.255], ["O", 0.2687, 0.5554, 0.4307], ["O", 0.8138, 0.4588, 0.497], ["O", 0.4473, 0.7406, 0.6868], ["O", 0.0977, 0.418, 0.0597], ["O", 0.059, 0.7984, 0.5561], ["O", 0.311, 0.9375, 0.7706], ["P", 0.0121, 0.3716, 0.9912], ["P", 0.8439, 0.7913, 0.8072], ["O", 0.5363, 0.8522, 0.2841], ["O", 0.6982, 0.9364, 0.895], ["O", 0.5994, 0.083, 0.0749], ["O", 0.7289, 0.6543, 0.4813], ["O", 0.0615, 0.3288, 0.8761], ["P", 0.0256, 0.4302, 0.8019], ["O", 0.0694, 0.9731, 0.4129], ["P", 0.1508, 0.1233, 0.1269], ["P", 0.6241, 0.5994, 0.4332], ["O", 0.5518, 0.6967, 0.4077], ["P", 0.3225, 0.7034, 0.6693], ["O", 0.2623, 0.815, 0.9705], ["P", 0.5791, 0.8202, 0.4039], ["O", 0.5623, 0.878, 0.7606], ["O", 0.4971, 0.0379, 0.9009], ["O", 0.4087, 0.3156, 0.2272], ["O", 0.2703, 0.7251, 0.7887], ["P", 0.8147, 0.9625, 0.9527], ["O", 0.9426, 0.6315, 0.6032], ["O", 0.7125, 0.2869, 0.4364], ["Y", 0.8698, 0.1312, 0.112], ["O", 0.2003, 0.7215, 0.346], ["O", 0.3218, 0.5904, 0.6597], ["O", 0.7861, 0.4305, 0.2942], ["O", 0.7262, 0.2548, 0.0559], ["O", 0.7088, 0.5212, 0.1212], ["O", 0.5064, 0.5623, 0.9855], ["O", 0.5053, 0.0406, 0.2622], ["P", 0.3157, 0.7368, 0.9089], ["O", 0.3512, 0.9189, 0.3271], ["O", 0.4167, 0.148, 0.0411], ["P", 0.6896, 0.4819, 0.239], ["O", 0.8529, 0.0709, 0.9207], ["O", 0.1347, 0.0952, 0.2608], ["O", 0.1232, 0.4988, 0.7709], ["Y", 0.2228, 0.3828, 0.1947], ["O", 0.7525, 0.8424, 0.7336], ["O", 0.2733, 0.9789, 0.5588], ["Y", 0.2029, 0.8635, 0.4393], ["O", 0.3457, 0.4611, 0.073]]}, "run_times": ["r²SCAN and HSE06 on the channel's crystal in our DFT code (8 atoms): 9 s on 16 vCPUs (AMD EPYC).", "melt, quench and vibrations of the glass with PET-MAD, 6 runs (112 atoms): 2,803 to 3,543 s each on 4 vCPUs (AMD EPYC).", "r²SCAN relaxation of the glass in our DFT code, 6 runs (112 atoms): 217 to 678 s each on 16 vCPUs (AMD EPYC).", "levels of the glass in our DFT code, once with HSE06 and twice with dielectric-dependent PBE0, 6 runs (112 atoms): 293 to 518 s each on 16 vCPUs (AMD EPYC, Intel Xeon).", "melt and quench of the insulator on the channel with PET-MAD, 10 runs (236 atoms): 594 to 3,563 s each on 16 vCPUs (AMD EPYC, Intel Xeon).", "r²SCAN relaxation of the stack in our DFT code, 10 runs (236 atoms): 132 to 321 s each on 16 vCPUs (AMD EPYC)."]}